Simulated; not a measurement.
{"formula": "TcO3F", "space_group": "P2_1/c", "property": "infrared spectrum", "method": {"name": "r²SCAN+rVV10, from the harmonic vibrations at Γ and the Born charges, with the response to a field in r²SCAN", "program": "dft", "known_error": "In our tests of r²SCAN on 200 measured infrared and Raman lines of 41 crystals, half of the frequencies were within 1.6% and nine in ten within 7%, soft ones worst, but no intensity was compared with a measurement."}, "notes": ["By symmetry, the optical modes are 15Ag + 15Bg, seen in Raman spectra alone; and 14Au + 13Bu, seen in infrared spectra alone.", "Only a few kinds of bond are examined in naming a mode's motion, so it may also stretch others.", "The lines are at their harmonic, transverse frequencies. Stability away from Γ wasn't calculated. Intensities are areas, averaged over directions and for a mole of the formula as it's written. A relative one has the largest as 100, and is null where symmetry forbids the line. Brackets give the direction of the field that is absorbed. Only the main shares of the kinetic energy are given.", "The remaining notes are on the crystal's structure and ground state.", "The gap in r²SCAN+rVV10 is typically 20 to 30% too narrow, by our tests."], "values": {"infrared_active_lines": 27, "strongest_line_cm-1": 886, "its_intensity_km_per_mol": 733, "total_intensity_km_per_mol": 2141, "highest_polar_longitudinal_frequency_cm-1": 1028, "lines": [{"frequency_cm-1": 49, "symmetry": "Ag", "relative_intensity": null, "raman_active": true, "kinetic_energy": "Tc 51%, O 47%", "motion": "shifts TcO₃ groups"}, {"frequency_cm-1": 64, "symmetry": "Bg", "relative_intensity": null, "raman_active": true, "kinetic_energy": "O 49%, Tc 48%", "motion": "shifts TcO₃ groups"}, {"frequency_cm-1": 88, "symmetry": "Au (∥ b)", "relative_intensity": 0, "raman_active": false, "kinetic_energy": "Tc 47%, O 40%", "motion": "shifts TcO₃ groups"}, {"frequency_cm-1": 95, "symmetry": "Ag", "relative_intensity": null, "raman_active": true, "kinetic_energy": "O 73%"}, {"frequency_cm-1": 96, "symmetry": "Bu (⊥ b)", "relative_intensity": 6, "raman_active": false, "kinetic_energy": "Tc 53%, O 33%", "motion": "shifts TcO₃ groups"}, {"frequency_cm-1": 97, "symmetry": "Bg", "relative_intensity": null, "raman_active": true, "kinetic_energy": "Tc 48%, O 47%", "motion": "shifts TcO₃ groups"}, {"frequency_cm-1": 112, "symmetry": "Au (∥ b)", "relative_intensity": 2, "raman_active": false, "kinetic_energy": "O 56%, Tc 40%", "motion": "shifts TcO₃ groups"}, {"frequency_cm-1": 112, "symmetry": "Ag", "relative_intensity": null, "raman_active": true, "kinetic_energy": "O 61%, Tc 23%, F 16%", "motion": "turns TcO₃ groups"}, {"frequency_cm-1": 141, "symmetry": "Bu (⊥ b)", "relative_intensity": 2, "raman_active": false, "kinetic_energy": "O 89%", "motion": "turns TcO₃ groups"}, {"frequency_cm-1": 148, "symmetry": "Ag", "relative_intensity": null, "raman_active": true, "kinetic_energy": "Tc 52%, O 48%", "motion": "shifts TcO₃ groups"}, {"frequency_cm-1": 160, "symmetry": "Au (∥ b)", "relative_intensity": 3, "raman_active": false, "kinetic_energy": "O 81%", "motion": "turns TcO₃ groups"}, {"frequency_cm-1": 168, "symmetry": "Au (∥ b)", "relative_intensity": 0, "raman_active": false, "kinetic_energy": "O 69%, Tc 16%", "motion": "turns TcO₃ groups"}, {"frequency_cm-1": 168, "symmetry": "Bg", "relative_intensity": null, "raman_active": true, "kinetic_energy": "O 55%, Tc 35%", "motion": "shifts TcO₃ groups"}, {"frequency_cm-1": 179, "symmetry": "Ag", "relative_intensity": null, "raman_active": true, "kinetic_energy": "O 63%, Tc 32%"}, {"frequency_cm-1": 184, "symmetry": "Bg", "relative_intensity": null, "raman_active": true, "kinetic_energy": "O 58%, Tc 41%", "motion": "turns TcO₃ groups"}, {"frequency_cm-1": 199, "symmetry": "Bg", "relative_intensity": null, "raman_active": true, "kinetic_energy": "O 56%, F 36%"}, {"frequency_cm-1": 220, "symmetry": "Bu (⊥ b)", "relative_intensity": 4, "raman_active": false, "kinetic_energy": "O 64%, F 22%"}, {"frequency_cm-1": 228, "symmetry": "Au (∥ b)", "relative_intensity": 0, "raman_active": false, "kinetic_energy": "O 80%", "motion": "turns TcO₃ groups"}, {"frequency_cm-1": 236, "symmetry": "Bg", "relative_intensity": null, "raman_active": true, "kinetic_energy": "F 59%, O 37%"}, {"frequency_cm-1": 238, "symmetry": "Bu (⊥ b)", "relative_intensity": 4, "raman_active": false, "kinetic_energy": "O 75%, F 21%", "motion": "turns TcO₃ groups"}, {"frequency_cm-1": 248, "symmetry": "Ag", "relative_intensity": null, "raman_active": true, "kinetic_energy": "F 77%, O 16%"}, {"frequency_cm-1": 252, "symmetry": "Bg", "relative_intensity": null, "raman_active": true, "kinetic_energy": "O 66%, Tc 28%"}, {"frequency_cm-1": 257, "symmetry": "Ag", "relative_intensity": null, "raman_active": true, "kinetic_energy": "O 65%, Tc 34%"}, {"frequency_cm-1": 269, "symmetry": "Au (∥ b)", "relative_intensity": 7, "raman_active": false, "kinetic_energy": "F 76%"}, {"frequency_cm-1": 285, "symmetry": "Bu (⊥ b)", "relative_intensity": 10, "raman_active": false, "kinetic_energy": "F 69%, O 26%"}, {"frequency_cm-1": 320, "symmetry": "Au (∥ b)", "relative_intensity": 0, "raman_active": false, "kinetic_energy": "F 74%, O 18%", "motion": "stretches Tc–F"}, {"frequency_cm-1": 337, "symmetry": "Bu (⊥ b)", "relative_intensity": 4, "raman_active": false, "kinetic_energy": "F 57%, O 30%"}, {"frequency_cm-1": 353, "symmetry": "Ag", "relative_intensity": null, "raman_active": true, "kinetic_energy": "O 71%, F 17%", "motion": "bends TcO₃ groups"}, {"frequency_cm-1": 362, "symmetry": "Au (∥ b)", "relative_intensity": 5, "raman_active": false, "kinetic_energy": "O 87%", "motion": "bends TcO₃ groups"}, {"frequency_cm-1": 375, "symmetry": "Au (∥ b)", "relative_intensity": 0, "raman_active": false, "kinetic_energy": "O 82%", "motion": "bends TcO₃ groups"}, {"frequency_cm-1": 375, "symmetry": "Ag", "relative_intensity": null, "raman_active": true, "kinetic_energy": "O 88%", "motion": "bends TcO₃ groups"}, {"frequency_cm-1": 383, "symmetry": "Bg", "relative_intensity": null, "raman_active": true, "kinetic_energy": "O 53%, F 30%, Tc 17%", "motion": "bends TcO₃ groups"}, {"frequency_cm-1": 385, "symmetry": "Ag", "relative_intensity": null, "raman_active": true, "kinetic_energy": "O 72%", "motion": "bends TcO₃ groups"}, {"frequency_cm-1": 387, "symmetry": "Bu (⊥ b)", "relative_intensity": 3, "raman_active": false, "kinetic_energy": "O 80%, Tc 16%", "motion": "bends TcO₃ groups"}, {"frequency_cm-1": 393, "symmetry": "Bu (⊥ b)", "relative_intensity": 1, "raman_active": false, "kinetic_energy": "O 89%", "motion": "bends TcO₃ groups"}, {"frequency_cm-1": 398, "symmetry": "Bg", "relative_intensity": null, "raman_active": true, "kinetic_energy": "O 90%", "motion": "bends TcO₃ groups"}, {"frequency_cm-1": 400, "symmetry": "Au (∥ b)", "relative_intensity": 0, "raman_active": false, "kinetic_energy": "O 86%", "motion": "bends TcO₃ groups"}, {"frequency_cm-1": 408, "symmetry": "Ag", "relative_intensity": null, "raman_active": true, "kinetic_energy": "F 68%, O 30%", "motion": "stretches Tc–F"}, {"frequency_cm-1": 413, "symmetry": "Bg", "relative_intensity": null, "raman_active": true, "kinetic_energy": "F 53%, O 44%"}, {"frequency_cm-1": 428, "symmetry": "Bg", "relative_intensity": null, "raman_active": true, "kinetic_energy": "O 73%, F 24%", "motion": "bends TcO₃ groups"}, {"frequency_cm-1": 435, "symmetry": "Bu (⊥ b)", "relative_intensity": 0, "raman_active": false, "kinetic_energy": "O 91%", "motion": "bends TcO₃ groups"}, {"frequency_cm-1": 474, "symmetry": "Bu (⊥ b)", "relative_intensity": 39, "raman_active": false, "kinetic_energy": "F 74%, Tc 21%", "motion": "stretches Tc–F"}, {"frequency_cm-1": 493, "symmetry": "Ag", "relative_intensity": null, "raman_active": true, "kinetic_energy": "F 84%", "motion": "stretches Tc–F"}, {"frequency_cm-1": 503, "symmetry": "Bg", "relative_intensity": null, "raman_active": true, "kinetic_energy": "F 71%, Tc 15%", "motion": "stretches Tc–F"}, {"frequency_cm-1": 511, "symmetry": "Au (∥ b)", "relative_intensity": 8, "raman_active": false, "kinetic_energy": "F 83%", "motion": "stretches Tc–F"}, {"frequency_cm-1": 865, "symmetry": "Ag", "relative_intensity": null, "raman_active": true, "kinetic_energy": "O 85%", "motion": "stretches Tc–O"}, {"frequency_cm-1": 870, "symmetry": "Au (∥ b)", "relative_intensity": 40, "raman_active": false, "kinetic_energy": "O 84%, Tc 15%", "motion": "stretches Tc–O"}, {"frequency_cm-1": 886, "symmetry": "Bu (⊥ b)", "relative_intensity": 100, "raman_active": false, "kinetic_energy": "O 85%", "motion": "stretches Tc–O antisymmetrically"}, {"frequency_cm-1": 930, "symmetry": "Bg", "relative_intensity": null, "raman_active": true, "kinetic_energy": "O 84%, Tc 15%", "motion": "stretches Tc–O antisymmetrically"}, {"frequency_cm-1": 988, "symmetry": "Ag", "relative_intensity": null, "raman_active": true, "kinetic_energy": "O 83%, Tc 17%", "motion": "stretches Tc–O antisymmetrically"}, {"frequency_cm-1": 994, "symmetry": "Bu (⊥ b)", "relative_intensity": 17, "raman_active": false, "kinetic_energy": "O 82%, Tc 18%", "motion": "stretches Tc–O antisymmetrically"}, {"frequency_cm-1": 995, "symmetry": "Bg", "relative_intensity": null, "raman_active": true, "kinetic_energy": "O 82%, Tc 18%", "motion": "stretches Tc–O antisymmetrically"}, {"frequency_cm-1": 997, "symmetry": "Au (∥ b)", "relative_intensity": 25, "raman_active": false, "kinetic_energy": "O 82%, Tc 18%", "motion": "stretches Tc–O antisymmetrically"}, {"frequency_cm-1": 1010, "symmetry": "Bu (⊥ b)", "relative_intensity": 11, "raman_active": false, "kinetic_energy": "O 93%", "motion": "stretches Tc–O symmetrically"}, {"frequency_cm-1": 1013, "symmetry": "Au (∥ b)", "relative_intensity": 0, "raman_active": false, "kinetic_energy": "O 89%", "motion": "stretches Tc–O"}, {"frequency_cm-1": 1016, "symmetry": "Bg", "relative_intensity": null, "raman_active": true, "kinetic_energy": "O 93%", "motion": "stretches Tc–O symmetrically"}, {"frequency_cm-1": 1019, "symmetry": "Ag", "relative_intensity": null, "raman_active": true, "kinetic_energy": "O 89%", "motion": "stretches Tc–O"}]}, "structure": {"cell": {"a": 5.683, "b": 4.994, "c": 9.182, "beta": 93.9}, "sites": [["Tc", "4e", 0.1785, 0.0761, 0.3603], ["O", "4e", 0.0408, 0.215, 0.2049], ["O", "4e", 0.2923, 0.1607, 0.9512], ["O", "4e", 0.4092, 0.5928, 0.8053], ["F", "4e", 0.1579, 0.6388, 0.0455]], "relaxed_in": "r²SCAN+rVV10", "starting_structure": "a measured one from the Crystallography Open Database"}, "ground_state": {"method": "r²SCAN+rVV10", "program": "dft", "energy_above_hull_meV_per_atom": 0, "magnetic_order": "none"}, "notes_on_the_results": {"notes": ["The Born charges, as means over directions and each element's atoms, are 4.41 for Tc, −1.06 for O and −1.24 for F. A line's dipole needn't follow from the mean Born charges, since their principal values run from 3.62 to 5.35 for Tc, from −3.46 to −0.20 for O and from −2.32 to −0.63 for F."]}, "run_times": {"this_property": ["r²SCAN+rVV10 finite-difference Γ-point phonons with their ground state (20 atoms, 60 k-points): 3.2 min on 16 vCPUs (AMD EPYC).", "r²SCAN DFPT permittivity and Born charges with their ground state (20 atoms, 60 k-points, further k-points of its own for the field's response): 14 s on 16 vCPUs (AMD EPYC).", "Together these used 55 vCPU-minutes."]}}